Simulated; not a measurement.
{"formula": "PdAgZn2", "space_group": "Fm-3m", "property": "plasma frequency and Fermi velocity", "method": {"name": "r²SCAN", "program": "The DFT code and BoltzTraP2 26.3.1", "known_error": "In our tests on 28 metals, its plasma frequencies missed the measured ones by 13% in the median and were mostly too high, most of all in the magnets Fe and FeSn, at 1.7 and 2.6 times the measured."}, "notes": ["BoltzTraP2 interpolated the bands from 120 irreducible k-points. The sums over the Fermi surface are at 300 K, without spin–orbit coupling. The plasma frequency is Drude's, unscreened. All electrons are taken to have one mean free path λ, which isn't calculated. Correlations that make electrons heavier are left out."], "values": {"plasma_frequency_eV": 9.01, "rms_fermi_velocity_1e5_m_per_s": 12.5, "resistivity_times_mean_free_path_1e-16_ohm_m2": 7.63}, "structure": {"cell": {"a": 6.166}, "sites": [["Pd", "4a", 0, 0, 0], ["Ag", "4b", 0.5, 0.5, 0.5], ["Zn", "8c", 0.25, 0.25, 0.25]], "relaxed_in": "r²SCAN", "starting_structure": "a calculated one from the Alexandria database"}, "ground_state": {"method": "r²SCAN", "program": "dft", "energy_above_hull_meV_per_atom": 34, "magnetic_order": "none"}, "notes_on_the_results": {"notes": ["On their own k-mesh, these sums have 0.29 states per eV and atom at the Fermi level."]}, "run_times": {"this_property": ["r²SCAN single point with band energies, 3 runs (4 atoms, 9×9×9 k-mesh): from 6 s (bands at 56 k-points) to 14 s (bands at 320 k-points) on 4 vCPUs (Intel Xeon), summing to 28 s.", "BoltzTraP2, band interpolation and Boltzmann transport, 2 runs (4 atoms, 3 bands): 9 s (56 irreducible k-points) and 9 s (120 irreducible k-points) on 4 vCPUs (AMD EPYC).", "Together these used 3.1 vCPU-minutes."]}}